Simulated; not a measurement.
{"formula": "Li2Sr5Cl12", "space_group": "C2/m", "property": "band gap", "method": {"name": "HSE06, without phonons or spin–orbit coupling, but for the values that name the coupling", "program": "dft"}, "notes": ["Coordinates of k are in the reciprocal axes of the conventional cell."], "values": {"band_gap_eV": 6.2, "gap_type": "indirect", "valence_top_at": "zone-boundary point k = (1, 0, −0.5)", "conduction_bottom_at": "Γ", "least_direct_gap_eV": 6.24, "least_direct_gap_at": "Γ", "band_gap_with_spin_orbit_eV": 6.19}, "structure": {"cell": {"a": 15.924, "b": 7.329, "c": 9.149, "beta": 106.76}, "sites": [["Li", "4g", 0, 0.226, 0], ["Sr", "2c", 0, 0, 0.5], ["Sr", "4i", 0.313, 0, 0.6583], ["Sr", "4i", 0.3155, 0, 0.1534], ["Cl", "4i", 0.0047, 0, 0.8068], ["Cl", "4i", 0.4992, 0, 0.7954], ["Cl", "8j", 0.1539, 0.2492, 0.5728], ["Cl", "8j", 0.1674, 0.2528, 0.0892]], "relaxed_in": "r²SCAN+rVV10", "starting_structure": "a calculated one from the Alexandria database"}, "ground_state": {"method": "r²SCAN+rVV10", "program": "dft", "energy_above_hull_meV_per_atom": 51, "band_gap_eV": 5.42, "magnetic_order": "none"}, "notes_on_the_results": {"notes": ["The gap with spin–orbit coupling is HSE06's, less the 0.01 eV that the coupling takes from the gap in r²SCAN on this structure."], "on_the_method": {"known_error": "In our tests on 19 halides to which it gave over 6 eV, HSE06 was 2 eV narrower than the measured gap on average."}}, "run_times": {"this_property": ["HSE06 single point with band energies (19 atoms, 15 k-points, bands at 5 k-points): 25 s on 16 vCPUs (Intel Xeon).", "r²SCAN single point (19 atoms, 30 k-points): 28 s on 4 vCPUs (Intel Xeon).", "r²SCAN single point (19 atoms, 96 k-points): 14 s on 16 vCPUs (Intel Xeon).", "r²SCAN single point with band energies, 2 runs (19 atoms, 30 k-points): 13 s (bands at 36 k-points) and 15 s (bands at 66 k-points) on 16 vCPUs.", "r²SCAN+SOC single point with band energies (19 atoms, 30 k-points, with a search for the band edges over many further k-points): 35 s on 16 vCPUs (Intel Xeon).", "Together these used 29 vCPU-minutes.", "Of these, the runs added for a study of the band edges with spin–orbit coupling (methods run: r²SCAN, r²SCAN+SOC) used 22 vCPU-minutes.", "A calculation may also rest on runs that weren't added for it."]}}